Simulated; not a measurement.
{"formula": "YCo5", "space_group": "P6/mmm", "property": "surface energy and work function", "of": {"face": "(1 0 -1 0)", "terminations": ["Co, with 2 Co at 0.71 Å beneath it as cut", "YCo, with Co at 1.43 Å beneath it as cut"]}, "method": {"name": "r²SCAN on a slab", "program": "dft", "known_error": "In our r²SCAN tests on four faces of Fe and Ni, work functions were 0.25 to 1.0 eV too low, and Fe's mean surface energy matched measurement; other magnets' are untested."}, "notes": ["The slab was started in the crystal's magnetic order, and no other was tried at the face.", "The surface stress is rough: in our test on one face of a metal, it went from 0.8 to 1.9 N/m with the mesh and the thickness.", "The moments are sizes, for each element's outermost atoms, however deep those lie. Each is within a sphere whose radius is about 0.4 of its atom's shortest bond, so a change in that bond at the face changes the value by that alone.", "The cut breaks 36.3 Y–Co (2.86 to 3.15 Å) and 25.9 Co–Co (2.41 to 2.86 Å) bonds per nm², for the two new faces together.", "The slab's two sides differ, so its energy and stress are their means, and any pair of numbers is in the order of the terminations.", "The slab is bare and stoichiometric. A learned potential (PET-OMat) chose its cut and starting positions, from which r²SCAN relaxed it, with its middle held. A reconstruction may have been missed, and no other thickness was tried.", "The remaining notes are on the crystal's structure and ground state.", "A real form can lie above another if it is made at high pressure or temperature. DFT can also misrank two forms, as r²SCAN puts rutile above anatase, and hcp Co above bcc.", "r²SCAN puts the magnetic metals Cr, Fe and Co too low in energy beside many of their compounds, so one that has been made can seem unstable, most of all where that element is among its competing phases.", "r²SCAN can give a metal moments that are too large, or that the real one lacks, and can choose the wrong order."], "caution": "Some of these results are doubtful; see the notes after them.", "structure": {"cell": {"a": 4.95, "c": 3.893}, "sites": [["Y", "1a", 0, 0, 0], ["Co", "2c", "1/3", "2/3", 0], ["Co", "3g", 0.5, 0, 0.5]], "relaxed_in": "r²SCAN", "starting_structure": "a measured one from the Crystallography Open Database", "slab": {"atoms": 18, "thickness_A": 12.9, "surface_cell": {"a": 3.89, "b": 4.95, "gamma": 90.0}}}, "values": {"mean_surface_energy_J_per_m2": 1.88, "work_function_eV": [4.83, 3.22], "mean_tensile_surface_stress_averaged_over_directions_N_per_m": 1.3, "outer_atoms_move_out_from_slab_middle_A": [{"Co": -0.13}, {"Co": -0.18, "Y": -0.02}], "moment_within_spheres_of_topmost_atoms_μB": [{"Co": 2.06}, {"Co": 1.95}], "their_moment_within_spheres_in_the_crystal_μB": [{"Co": 1.83}, {"Co": 1.86}]}, "ground_state": {"method": "r²SCAN", "program": "dft", "energy_above_hull_meV_per_atom": 24, "magnetic_order": "ferromagnetic"}, "notes_on_the_results": {"notes": ["Those differ slightly, which adds to the error of any difference between the runs, and can by itself fail a check.", "The crystal itself has a stress across the face that comes to 0.7 N/m, so the surface stress may be off by about as much.", "The remaining notes are on the crystal's structure and ground state.", "The search of magnetic orders also led to another form, with space group Cmmm and 13.86 Å³ per atom, which is 11 meV per atom lower.", "Another structure of this formula, one built by analogy with a form of LaCo₅, in space group Imma, lies 12 meV per atom below the crystal."]}, "run_times": {"this_property": ["The learned potential PET-OMat, first guess at the structure, which DFT may not use (6 atoms): 8 s on 4 vCPUs (AMD EPYC).", "The learned potential PET-OMat, screening and relaxations of candidate slabs, 3 runs (at most 96 atoms): from 56 s (1 face) to 4.4 min (12 faces) on 16 vCPUs (AMD EPYC), summing to 6.3 min.", "r²SCAN relaxation in a fixed cell, 4 runs (spin-polarised, cell with vacuum): from 3.0 min (18 atoms, 80 k-points, 7 steps) to 31 min (48 atoms, 24 k-points, 12 steps) on 16 vCPUs (Intel Xeon), summing to 62 min.", "r²SCAN single point, 5 runs (spin-polarised): from 2.8 min (18 atoms, 154 k-points, cell with vacuum) to 18 min (48 atoms, 54 k-points, cell with vacuum) on 16 vCPUs (Intel Xeon), summing to 39 min.", "r²SCAN single point, 2 runs (6 atoms, spin-polarised): 4.3 min (2,783 k-points) and 4.6 min (2,464 k-points) on 4 vCPUs (Intel Xeon).", "r²SCAN relaxation in a fixed cell (18 atoms, 64 k-points, spin-polarised, cell with vacuum, 4 steps): 3.4 min on 16 vCPUs (Intel Xeon).", "r²SCAN single point (18 atoms, 121 k-points, spin-polarised, cell with vacuum): 2.4 min on 16 vCPUs (Intel Xeon).", "r²SCAN single point (6 atoms, 2,057 k-points, spin-polarised): 2.0 min on 4 vCPUs (Intel Xeon).", "Together these used 31 vCPU-hours.", "These runs were for 5 cuts of its faces together."]}}